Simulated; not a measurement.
{"formula": "Tl3In2I5", "space_group": "C2/m", "property": "electric field gradients and quadrupole couplings", "method": {"name": "r²SCAN+rVV10", "program": "dft", "known_error": "In our tests on 74 crystals, 83 quadrupole couplings of various elements lay typically 10% from the measured ones, and within 25% four times in five, though small ones can be far off."}, "notes": ["The gradients are for atoms at rest. Vzz is the tensor's principal value of largest size. A coupling is the size of eQVzz/h, for the isotope's tabulated quadrupole moment Q (Stone, IAEA, INDC(NDS)-0833, 2021). A site's number counts its element's sites in the structure's order.", "Spin–orbit coupling is left out, which can move the gradients at and beside Tl, In and I. In our tests it moved some heavy elements' by next to nothing, and Bi's in Bi₂Se₃ by over half.", "We haven't compared a gradient at Tl1 and Tl2 with measurement, so the known error doesn't cover it.", "The remaining notes are on the crystal's structure and ground state.", "Without spin–orbit coupling, the gap in r²SCAN+rVV10 of a halide of Tl or Pb is typically about 10% too narrow.", "With spin–orbit coupling a gap in r²SCAN+rVV10 is usually too narrow, so it needn't be nearer the real one than the gap without."], "values": {"sites": {"Tl1": {"Vzz_1e21_V_per_m2": -0.71, "asymmetry": 0.06}, "Tl2": {"Vzz_1e21_V_per_m2": -0.096, "asymmetry": 0.67}, "In": {"Vzz_1e21_V_per_m2": 0.183, "asymmetry": 0.53, "isotope": "115In", "quadrupole_coupling_size_MHz": 3.42, "highest_NQR_line_MHz": 0.556}, "I1": {"Vzz_1e21_V_per_m2": -2.46, "asymmetry": 0.28, "Vzz_axis": "towards a neighbouring Tl", "isotope": "127I", "quadrupole_coupling_size_MHz": 40.9, "highest_NQR_line_MHz": 12.1}, "I2": {"Vzz_1e21_V_per_m2": -0.126, "asymmetry": 0.68, "Vzz_axis": "at 36° to its shortest bond (to In)", "isotope": "127I", "quadrupole_coupling_size_MHz": 2.1, "highest_NQR_line_MHz": 0.587}, "I3": {"Vzz_1e21_V_per_m2": 1.28, "asymmetry": 0.32, "Vzz_axis": "along its bonds to In and Tl", "isotope": "127I", "quadrupole_coupling_size_MHz": 21.4, "highest_NQR_line_MHz": 6.29}}}, "structure": {"cell": {"a": 16.25, "b": 4.9, "c": 11.984, "beta": 119.46}, "sites": [["Tl", "2a", 0, 0, 0], ["Tl", "4i", 0.2022, 0, 0.7998], ["In", "4i", 0.401, 0, 0.5988], ["I", "2c", 0, 0, 0.5], ["I", "4i", 0.199, 0, 0.3029], ["I", "4i", 0.4006, 0, 0.1023]], "relaxed_in": "r²SCAN+rVV10", "starting_structure": "a calculated one from the Alexandria database"}, "ground_state": {"method": "r²SCAN+rVV10", "program": "dft", "energy_above_hull_meV_per_atom": 37, "magnetic_order": "none"}, "notes_on_the_results": {"notes": ["By Löwdin's projections, I1's p orbital along the axis of Vzz holds 1.75 electrons, and the two across it 1.73 each on average; I2's p orbital along the axis of Vzz holds 1.74 electrons, and the two across it 1.74 each on average; I3's p orbital along the axis of Vzz holds 1.73 electrons, and the two across it 1.74 each on average. These counts move charge from anions to cations, so they compare only between sites with like neighbours, and to about 0.03 electron. In our tests an imbalance of under 0.2 electron followed the gradient poorly."]}, "run_times": {"this_property": ["r²SCAN+rVV10 single point with electric field gradients (10 atoms, 108 k-points): 8 s on 16 vCPUs (Intel Xeon).", "r²SCAN+rVV10 single point (10 atoms, 108 k-points): 23 s on 16 vCPUs (Intel Xeon).", "Together these used 8.3 vCPU-minutes."]}}